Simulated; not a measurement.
{"formula": "FeGe2", "space_group": "I4/mcm", "property": "relaxed structure and ground state", "method": {"name": "B3LYP", "program": "dft", "in_general": "The crystal is relaxed with density functional theory in a plane-wave PAW code, using B3LYP, a hybrid functional that was fitted to molecules, with a fifth of exact exchange, with spin. DFT starts from a learned potential's guess (PET-MAD or PET-OMat) where that lies near the starting structure, and from the starting structure too where the guess goes far. A few collinear magnetic orders are tried wherever a moment survives, and the relaxation keeps the starting symmetry unless such an order lowers it. All this is at 0 K, for perfectly ordered crystals, without zero-point energy, spin–orbit coupling, a Hubbard U or long-range dispersion forces. Here r²SCAN relaxes each crystal first and searches its magnetic orders. B3LYP then relaxes it again on a coarser k-mesh, and its energy is corrected to the usual mesh by the change that r²SCAN shows between the two. In HSE06, where we tested it, that leaves an error of about 2 meV per atom in an insulator, and up to 20 in a metal. Where both functionals give a crystal no moments and a gap of over 0.15 eV, and r²SCAN shows that the coarser mesh displaces its structure, that is corrected in the same way.", "caveats": ["In a magnetic alloy or element, B3LYP has several states of the d orbitals, and one of lower symmetry may lie below this one. In our tests in HSE06 one did in four of eight such metals, by 0.04 to 0.21 eV per atom. Opposed spins can themselves lower the symmetry and reach such a state, so the difference between the two orders may be off by as much."]}, "notes": ["In a magnetic alloy or element, B3LYP has several states of the d orbitals, and one of lower symmetry may lie below this one. In our tests in HSE06 one did in four of eight such metals, by 0.04 to 0.21 eV per atom. Opposed spins can themselves lower the symmetry and reach such a state, so the difference between the two orders may be off by as much.", "B3LYP began from r²SCAN's result, and ran on a coarser k-mesh. Its energy is corrected to the usual mesh by the change that r²SCAN shows between the two, which in a metal leaves it uncertain by 5 to 20 meV per atom."], "values": {"volume_Å3_per_atom": 15.64, "density_g_per_cm3": 7.12, "formation_energy_eV_per_atom": 0.259, "band_gap_eV": 0.0, "magnetic_order": "antiferromagnetic", "net_spin_moment_μB_per_formula_unit": 0.0, "largest_atomic_spin_moment_μB": 2.6}, "structure": {"cell": {"a": 6.093, "c": 5.054}, "sites": [["Fe", "4a", 0, 0, 0.25], ["Ge", "8h", 0.1543, 0.6543, 0]], "relaxed_in": "B3LYP", "starting_structure": "a calculated one from the Materials Project", "before_relaxation": {"space_group": "I4/mcm", "cell": {"a": 5.919, "c": 4.903}, "sites": [["Fe", "4a", 0, 0, 0.25], ["Ge", "8h", 0.1549, 0.6549, 0]]}}, "notes_on_the_results": {"notes": ["Relaxed FeGe₂: space group I4/mcm, 6 atoms in the primitive cell, 15.64 Å³ per atom, 7.12 g/cm³", "Neighbours: Fe has 2 Fe at 2.53 Å and 8 Ge at 2.63 Å. Ge has 4 Fe at 2.63 Å and 3 Ge (1 at 2.66 and 2 at 3.02 Å).", "Formation energy: 0.259 eV per atom, from ferromagnetic bcc Fe (space group Im-3m) and Ge (space group Fd-3m).", "Magnetism: undecided, since B3LYP can't rank its best parallel and opposed orders. The results here are for the one that is antiferromagnetic, with no net moment. Spins are parallel out to 2.53 Å, and opposed in all of the Fe–Fe pairs at 4.31 Å and in all at 5.00 Å. The spins form alternating (100) layers, 3.0 Å apart. The moments within atomic spheres, whose radii are about 0.4 of each atom's shortest bond and so grow with it, are Fe ±2.60 μB. r²SCAN searched the magnetic orders from 16 collinear starts, and its best with opposed spins was then relaxed in B3LYP, as were parallel spins. In B3LYP it lies 32 meV per Fe below them, give or take 60 on these k-meshes, which is too little to rank them. The order that can't be ranked against this one has a net moment. In r²SCAN itself, the best order with opposed spins lies 68 meV per Fe below parallel spins.", "r²SCAN had relaxed the crystal to 14.32 Å³ per atom.", "Band gap (B3LYP): none, so it is a metal."]}, "run_times": {"this_calculation": ["r²SCAN single point, 21 runs: from 4 s (6 atoms, 5×5×5 k-mesh, spin-polarised) to 19 s (24 atoms, 128 k-points, spin-polarised, light settings) on 4 vCPUs, summing to 3.5 min.", "r²SCAN single point, 5 runs (spin-polarised): from 6 s (12 atoms, 448 k-points) to 15 s (24 atoms, 108 k-points, light settings) on 16 vCPUs, summing to 55 s.", "r²SCAN relaxation, 2 runs (spin-polarised, 6 steps): 16 s (6 atoms, 8×8×8 k-mesh) and 19 s (24 atoms, 128 k-points) on 16 vCPUs (AMD EPYC).", "r²SCAN relaxation, 2 runs (12 atoms, 250 k-points, spin-polarised): 14 s (5 steps) and 27 s (8 steps) on 4 vCPUs (AMD EPYC).", "B3LYP single point, 6 runs (spin-polarised): from 2.6 min (6 atoms, 6×6×6 k-mesh) to 8.4 min (12 atoms, 108 k-points) on 16 vCPUs, summing to 28 min.", "B3LYP relaxation, 2 runs (spin-polarised): 10 min (6 atoms, 6×6×6 k-mesh, 7 steps) and 15 min (12 atoms, 108 k-points, 5 steps) on 16 vCPUs.", "Together these used 15 vCPU-hours."]}}